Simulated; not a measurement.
{"formula": "Gd2OSe2", "space_group": "Pnma", "property": "a calculation that gave no result", "of": {"calculation": "magnetocrystalline anisotropy", "settings": {"functional": "r2SCAN", "self-consistent": true}}, "method": {"name": "magnetocrystalline anisotropy, for the crystal as relaxed in r²SCAN", "program": "dft"}, "notes": ["The remaining notes are on the crystal's structure and ground state.", "The gap in r²SCAN is typically 20 to 30% too narrow, by our tests.", "r²SCAN can choose the wrong magnetic order, or give one to a crystal that really has none."], "structure": {"cell": {"a": 16.209, "b": 3.962, "c": 7.074}, "sites": [["Gd", "4c", 0.0387, 0.25, 0.198], ["Gd", "4c", 0.1609, 0.25, 0.7593], ["O", "4c", 0.0304, 0.25, 0.8726], ["Se", "4c", 0.3196, 0.25, 0.5513], ["Se", "4c", 0.4012, 0.25, 0.0116]], "relaxed_in": "r²SCAN", "starting_structure": "a measured one from the Crystallography Open Database"}, "ground_state": {"method": "r²SCAN", "program": "dft", "energy_above_hull_meV_per_atom": 0, "magnetic_order": "antiferromagnetic"}, "notes_on_the_results": {"notes": ["The anisotropy is not settled, since the spins' response to spin–orbit coupling comes out unstable. An unstable response may be the method's fault, or the calculated collinear order may be no minimum.", "The remaining notes are on the crystal's structure and ground state.", "An estimate puts this formula's other structure higher. It rests on a stored DFT result in the DFT code's r²SCAN+rVV10, shifted by a fit to the scale of the DFT code's r²SCAN. Only the shift depends on a structure that a learned potential relaxed."]}, "run_times": {"this_calculation": ["r²SCAN single point with force-theorem magnetic anisotropy, stopped by an error, 3 runs (20 atoms, 24 k-points, spin-polarised): 74 s to 2.6 min each on 16 vCPUs (AMD EPYC), summing to 5.2 min."]}}